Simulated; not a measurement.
{"formula": "Sr2Sc2Ge2O", "space_group": "I4/mmm", "property": "optical response and colour of a metal", "method": {"name": "r²SCAN", "program": "dft", "known_error": "In our tests on 21 metals, its reflectance near 633 nm missed the measured one by 4 percentage points in the median, but by 19 to 28 in copper, TiN and AuAl₂, and in an earlier test by 38 in VN."}, "notes": ["The spectrum is that of independent particles, without local fields or spin–orbit coupling. The free electrons' damping isn't calculated, but taken as 0.1 eV. The transitions between bands are smeared by 0.1 eV, and their lifetimes, which would smooth peaks and dips, are left out.", "A reflectance is a flat surface's at normal incidence, and the colour is that of its mirror reflection in daylight. They and ε are means over polarisations. The film is free-standing and has that mean ε, and the sunlight is AM1.5G. The sphere is far smaller than the wavelength, and a value for a range is a mean over photon energy. The dip is the lowest clear local minimum from 390 to 750 nm, and its place is only rough."], "caution": "Some of these results are doubtful; see the notes after them.", "values": {"unscreened_plasma_energy_of_free_electrons_eV": null, "polarisation_of_plasmon_and_onset": "none, as they are those of the mean ε", "lowest_plasmon_eV": null, "interband_onset_eV": null, "reflectance_percent": {"450 nm": 43, "550 nm": 37, "633 nm": 38, "650 nm": 40}, "permittivity_at_633_nm": {"ε1": 5.3, "ε2": 11}, "dip_in_reflectance": {"wavelength_nm": 580, "reflectance_percent": 35}, "interband_ε2": {"0.5 eV": 13, "0.75 eV": 15, "1 eV": 13, "1.25 eV": 12, "1.5 eV": 12, "2 eV": 10, "3 eV": 10, "5 eV": 5.0}, "colour_CIELAB": {"L*": 68, "a*": 1, "b*": -5, "C*": 5}, "sunlight_absorbed_by_an_opaque_piece_percent": 59, "daylight_through_a_10_nm_film_percent": 38, "width_of_hyperbolic_range_eV": 0.0, "absorption_of_a_small_sphere_in_water_um2_per_um3": {"400 to 700 nm": 15, "700 to 1350 nm": 5.0}, "mean_interband_ε2_from_800_to_2500_nm": 13}, "structure": {"cell": {"a": 4.396, "c": 16.364}, "sites": [["Sr", "4e", 0, 0, 0.1702], ["Sc", "4c", 0, 0.5, 0], ["Ge", "4e", 0, 0, 0.3827], ["O", "2a", 0, 0, 0]], "relaxed_in": "r²SCAN", "starting_structure": "a calculated one from the Alexandria database"}, "ground_state": {"method": "r²SCAN", "program": "dft", "energy_above_hull_meV_per_atom": 0, "magnetic_order": "none"}, "notes_on_the_results": {"notes": ["In this method it is a semimetal, whose few free carriers depend on how the Fermi level is smeared. Their plasma energy comes out about 0.7 eV (0.9 across c and 0.1 along c), which is too rough to count as a value, and the plasmon gets none either.", "Up to 8 eV, the mean ε₂ of the transitions between bands has local peaks of 15 at 1.7 eV, 13 at 2.6 eV and 7.0 at 5.9 eV. It is already over 1 at 0.3 eV, the lowest energy that is looked at, so no onset is given.", "Between 0.5 and 5 eV, a small sphere of it in water absorbs with its most prominent peak at 4.38 eV, where its cross-section for each volume is 75 μm² per μm³ and ε is −1.4 + 4.2i for the polarisation that absorbs most. The sphere's plasmon needs ε₁ near −3.5 and a small ε₂.", "From 4.63 eV to 5.88 eV, ε₁ is negative for one polarisation and positive for another, and that is the widest of several such stretches. But to count as hyperbolic it has to be larger in size than ε₂ in both, and no such range is 0.05 eV wide. Within that stretch it comes nearest at 5.32 eV, where ε is 2.6 + 4.8i across c and −2.6 + 6.0i along c.", "The remaining notes are on the crystal's structure and ground state.", "The ground state's bands, in r²SCAN, touch or overlap only slightly, and that functional can close a real gap."]}, "run_times": {"this_property": ["r²SCAN single point with independent-particle optics (7 atoms, 400 k-points, 65 empty bands): 12 min on 4 vCPUs (AMD EPYC)."]}}